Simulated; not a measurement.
{"material": "In₀.₁₂₅Al₀.₄₃₇₅Ga₀.₄₃₇₅N/In₀.₁₈₇₅Al₀.₈₁₂₅N on GaN(0001)", "family": "junctions of wurtzite nitrides and oxides", "design": {"substrate": "GaN", "face": "0001", "first": "In0.125Al0.4375Ga0.4375N", "second": "In0.1875Al0.8125N"}, "junction": "In₀.₁₂₅Al₀.₄₃₇₅Ga₀.₄₃₇₅N/In₀.₁₈₇₅Al₀.₈₁₂₅N on GaN(0001)", "substrate": "GaN", "face": "0001", "method": "VASP 6.6.1, with our DFT code for larger cells. Each layer is strained to the substrate's lattice and relaxed in r²SCAN+rVV10. Its band edges are HSE06's, plus the shift that spin–orbit coupling gives the valence edge in r²SCAN. A superlattice of the two, relaxed in r²SCAN, lines them up. An alloy's conduction edge is the centre of its lowest unfolded valley. For the second layer, our DFT code then relaxed the small cell and several random ones of 256 atoms in r²SCAN+rVV10, under the same strain, and calculated their levels in HSE06. The random cells' mean edges take the place of the small cell's. They are lined up with that cell by the mean potential at their atoms. The two programs' energies are matched at the small cell's highest filled and lowest empty levels, and our DFT code's unfolded weights are scaled to match VASP's in the small cell. The superlattice, the spin–orbit shift and the structures that are shown are the small cell's.", "check_against_measurements": {"summary": "Against ten measured wurtzite junctions, all with GaN or ZnO as one side, changes in the barrier for holes were worse than predicting none. That comes from ScAlN on GaN, which missed a second-hand value (Jin et al., 2020, as quoted by Lonergan et al., 2026) by 0.79 eV. Our DFT code gives the same barrier within 0.01, and the cause is unchecked. Scandium was left out of these rules after that was seen. The other nine missed by 0.07 on average, where their measured barriers average only 0.11 and none is over 0.25, so they miss the bar too. Of four barriers for electrons, two came out at about half the measured value, and one at over twice it. Larger barriers are unchecked, and the gaps weren't scored.", "properties": {"barrier for electrons": {"bar": "missed, with only four measured junctions against the six needed, which were 0.18 eV off on barriers that average 0.33", "least_change_taken_as_resolved": "0.35 eV"}, "barrier for holes": {"bar": "missed, with an error in a change of 0.25 eV, or 0.09 without one junction with scandium, where predicting no change has 0.17 and the bar is half of that", "least_change_taken_as_resolved": "0.35 eV"}}, "failed": {"barrier for holes, counting one junction with scandium, which was then left out of the family": "an error in a change of 0.25 eV, against a bar of 0.09 and 0.17 for predicting no change"}}, "limits": "The atoms are at rest and the interfaces abrupt. Each layer is taken as coherent and uniform, whether or not it could be grown so. This method's gaps are mostly too small, by up to about 0.3 eV in cubic III–V compounds, 0.5 in cubic II–VI ones and 0.9 in ZnO, so it can close a narrow gap that is really open. On this polar face the layers' polarisation gives them fields. The barriers are the steps at the interfaces, without those. In the second layer, the small cell lines indium up in a chain, which tends to lift and split its top valence levels. That is why the edges are from larger cells. The splitting and the structures that are shown, the superlattice's too, have the chain, and aren't the random alloy's. The random cells' standard errors are only from the scatter between them, and their edges aren't known to have converged with their size. In the second layer, the highest level of some random cells is a tail state with little of Γ's weight, and their band itself lies lower. The alloy of the first layer has only its small cell. An alloy's small cell can split its top valence bands without any strain, which lifts its valence edge. The small cell also mixes the valleys, so the conduction edge can lie 0.3 eV or more above the cell's lowest level, and is then uncertain by about 0.1. The line-up is the mean over two cuts of the alloy's cell, of which the first is shown. The check against measurements was made without the larger cells, so it doesn't test that step.", "definition": "A barrier is the step in energy that a carrier meets in passing from the first layer into the second, as the mean of the superlattice's two interfaces. For electrons it is the second layer's conduction edge less the first's, and for holes the first layer's valence edge less the second's.", "barriers_eV": {"HSE06": {"electrons": 0.2, "holes": 0.152}, "HSE06 with spin–orbit coupling": {"electrons": 0.2, "holes": 0.16}}, "alignment_as_calculated": "of type I, with both carriers in the first layer, though its smaller barrier is near enough to zero for the method's error to change the type", "fields_along_0001_in_the_superlattices_layers_MV_per_cm": [-0.5, 2.4], "first_layer": {"material": "In0.125Al0.4375Ga0.4375N", "cell": "one special quasirandom structure of 32 atoms", "unstrained_a_by_Vegards_law_A": 3.192, "mean_strain_in_plane_percent": -0.31, "strain_along_growth_axis_percent": 0.36, "mean_tensile_stress_in_plane_GPa": -1.1, "mean_bond_lengths_A": {"Al–N": 1.901, "Ga–N": 1.953, "In–N": 2.096}, "band_gap_eV": {"HSE06": 3.553, "HSE06 with spin–orbit coupling": 3.548}, "HSE06_valleys_above_conduction_edge_eV": {"Γ": [0.0], "U": [1.9, 1.91, 1.92], "K": [2.51], "M": [2.79, 2.77, 2.76]}, "r2SCAN_splitting_of_top_two_valence_bands_by_strain_and_the_cells_low_symmetry_eV": 0.024, "structure_before_relaxing": {"cell_A": [[6.364, 0.0, 0.0], [-3.182, 5.511, 0.0], [0.0, 0.0, 10.329]], "symbols": ["Al", "N", "In", "N", "Ga", "N", "Al", "N", "In", "N", "Al", "N", "Ga", "N", "Ga", "N", "Al", "N", "Ga", "N", "Ga", "N", "Al", "N", "Ga", "N", "Ga", "N", "Al", "N", "Al", "N"], "positions_A": [[0.0, 1.837, 1.291], [0.0, 1.837, 3.228], [1.591, 0.919, 3.874], [1.591, 0.919, 0.646], [0.0, 1.837, 6.456], [0.0, 1.837, 8.393], [1.591, 0.919, 9.038], [1.591, 0.919, 5.81], [-1.591, 4.593, 1.291], [-1.591, 4.593, 3.228], [0.0, 3.674, 3.874], [0.0, 3.674, 0.646], [-1.591, 4.593, 6.456], [-1.591, 4.593, 8.393], [0.0, 3.674, 9.038], [0.0, 3.674, 5.81], [3.182, 1.837, 1.291], [3.182, 1.837, 3.228], [4.773, 0.919, 3.874], [4.773, 0.919, 0.646], [3.182, 1.837, 6.456], [3.182, 1.837, 8.393], [4.773, 0.919, 9.038], [4.773, 0.919, 5.81], [1.591, 4.593, 1.291], [1.591, 4.593, 3.228], [3.182, 3.674, 3.874], [3.182, 3.674, 0.646], [1.591, 4.593, 6.456], [1.591, 4.593, 8.393], [3.182, 3.674, 9.038], [3.182, 3.674, 5.81]]}, "structure_after_relaxing": {"cell_A": [[6.364, 0.0, 0.0], [-3.182, 5.511, 0.0], [0.0, 0.0, 10.347]], "symbols": ["Al", "N", "In", "N", "Ga", "N", "Al", "N", "In", "N", "Al", "N", "Ga", "N", "Ga", "N", "Al", "N", "Ga", "N", "Ga", "N", "Al", "N", "Ga", "N", "Ga", "N", "Al", "N", "Al", "N"], "positions_A": [[-0.006, 1.848, 1.227], [-0.09, 1.94, 3.129], [1.596, 0.965, 3.911], [1.584, 1.059, 0.587], [-0.022, 1.835, 6.518], [-0.018, 1.797, 8.459], [1.588, 0.939, 9.034], [1.598, 0.918, 6.018], [-1.603, 4.58, 1.27], [-1.559, 4.471, 3.38], [0.006, 3.655, 3.902], [0.101, 3.591, 0.593], [-1.583, 4.564, 6.512], [-1.624, 4.606, 8.485], [0.026, 3.674, 9.022], [0.046, 3.674, 5.826], [3.182, 1.852, 1.196], [3.278, 1.903, 3.089], [4.773, 0.938, 3.834], [4.775, 0.946, 0.617], [3.21, 1.832, 6.537], [3.199, 1.834, 8.487], [4.774, 0.91, 9.056], [4.773, 0.88, 5.82], [1.592, 4.586, 1.274], [1.556, 4.57, 3.256], [3.173, 3.654, 3.91], [3.072, 3.595, 0.536], [1.59, 4.594, 6.463], [1.625, 4.629, 8.367], [3.156, 3.672, 9.014], [3.145, 3.673, 5.879]]}}, "second_layer": {"material": "In0.1875Al0.8125N", "cell": "one special quasirandom structure of 32 atoms, and 12 random cells of 256 for its edges", "unstrained_a_by_Vegards_law_A": 3.184, "mean_strain_in_plane_percent": -0.06, "strain_along_growth_axis_percent": 0.4, "mean_tensile_stress_in_plane_GPa": 0.3, "mean_bond_lengths_A": {"Al–N": 1.908, "In–N": 2.101}, "band_gap_eV": {"HSE06": 3.904, "HSE06 with spin–orbit coupling": 3.908}, "standard_errors_of_the_random_cells_mean_eV": {"valence_edge": 0.02, "conduction_edge": 0.005, "gap": 0.024}, "small_cells_HSE06_valleys_above_its_own_conduction_edge_eV": {"Γ": [0.0], "U": [1.66, 1.71, 1.66], "K": [2.11], "M": [2.46, 2.54, 2.46]}, "small_cells_r2SCAN_splitting_of_top_two_valence_bands_by_strain_and_its_low_symmetry_eV": 0.318, "small_cells_own_highest_level_above_the_valence_edge_eV": 0.244, "structure_before_relaxing": {"cell_A": [[6.364, 0.0, 0.0], [-3.182, 5.511, 0.0], [0.0, 0.0, 10.224]], "symbols": ["In", "N", "Al", "N", "Al", "N", "Al", "N", "Al", "N", "Al", "N", "Al", "N", "Al", "N", "In", "N", "Al", "N", "Al", "N", "Al", "N", "Al", "N", "In", "N", "Al", "N", "Al", "N"], "positions_A": [[0.0, 1.837, 1.278], [0.0, 1.837, 3.195], [1.591, 0.919, 3.834], [1.591, 0.919, 0.639], [0.0, 1.837, 6.39], [0.0, 1.837, 8.307], [1.591, 0.919, 8.946], [1.591, 0.919, 5.751], [-1.591, 4.593, 1.278], [-1.591, 4.593, 3.195], [0.0, 3.674, 3.834], [0.0, 3.674, 0.639], [-1.591, 4.593, 6.39], [-1.591, 4.593, 8.307], [0.0, 3.674, 8.946], [0.0, 3.674, 5.751], [3.182, 1.837, 1.278], [3.182, 1.837, 3.195], [4.773, 0.919, 3.834], [4.773, 0.919, 0.639], [3.182, 1.837, 6.39], [3.182, 1.837, 8.307], [4.773, 0.919, 8.946], [4.773, 0.919, 5.751], [1.591, 4.593, 1.278], [1.591, 4.593, 3.195], [3.182, 3.674, 3.834], [3.182, 3.674, 0.639], [1.591, 4.593, 6.39], [1.591, 4.593, 8.307], [3.182, 3.674, 8.946], [3.182, 3.674, 5.751]]}, "structure_after_relaxing": {"cell_A": [[6.364, 0.0, 0.0], [-3.182, 5.511, 0.0], [0.0, 0.0, 10.261]], "symbols": ["In", "N", "Al", "N", "Al", "N", "Al", "N", "Al", "N", "Al", "N", "Al", "N", "Al", "N", "In", "N", "Al", "N", "Al", "N", "Al", "N", "Al", "N", "In", "N", "Al", "N", "Al", "N"], "positions_A": [[-0.0, 1.834, 1.306], [-0.0, 1.836, 3.461], [1.603, 0.891, 3.937], [1.574, 0.777, 0.466], [-0.0, 1.843, 6.389], [-0.0, 1.852, 8.305], [1.583, 0.904, 8.876], [1.594, 0.895, 5.847], [-1.572, 4.61, 1.198], [-1.461, 4.681, 3.131], [0.0, 3.717, 3.866], [0.0, 3.8, 0.558], [-1.576, 4.587, 6.458], [-1.58, 4.581, 8.331], [0.0, 3.685, 8.922], [-0.0, 3.694, 5.791], [3.182, 1.816, 1.251], [3.182, 1.692, 3.383], [4.761, 0.891, 3.937], [4.79, 0.777, 0.466], [3.182, 1.82, 6.452], [3.182, 1.837, 8.354], [4.781, 0.904, 8.876], [4.77, 0.895, 5.847], [1.572, 4.61, 1.198], [1.461, 4.681, 3.131], [3.182, 3.719, 3.877], [3.182, 3.816, 0.589], [1.576, 4.587, 6.458], [1.58, 4.581, 8.331], [3.182, 3.694, 8.915], [3.182, 3.674, 6.004]]}}, "superlattice_before_relaxing": {"cell_A": [[6.364, 0.0, 0.0], [-3.182, 5.511, 0.0], [0.0, 0.0, 30.912]], "symbols": ["Al", "N", "In", "N", "Ga", "N", "Al", "N", "In", "N", "Al", "N", "Ga", "N", "Ga", "N", "Al", "N", "Ga", "N", "Ga", "N", "Al", "N", "Ga", "N", "Ga", "N", "Al", "N", "Al", "N", "Al", "N", "In", "N", "In", "N", "Al", "N", "Al", "N", "Ga", "N", "Ga", "N", "Ga", "N", "In", "N", "Al", "N", "Al", "N", "Al", "N", "Al", "N", "Al", "N", "Al", "N", "Al", "N", "In", "N", "Al", "N", "Al", "N", "Al", "N", "Al", "N", "In", "N", "Al", "N", "Al", "N", "In", "N", "Al", "N", "Al", "N", "Al", "N", "In", "N", "Al", "N", "Al", "N", "In", "N"], "positions_A": [[-0.006, 1.848, 1.227], [-0.09, 1.94, 3.129], [1.596, 0.965, 3.911], [1.584, 1.059, 0.587], [-0.022, 1.835, 6.518], [-0.018, 1.797, 8.459], [1.588, 0.939, 9.034], [1.598, 0.918, 6.018], [-1.603, 4.58, 1.27], [-1.559, 4.471, 3.38], [0.006, 3.655, 3.902], [0.101, 3.591, 0.593], [-1.583, 4.564, 6.512], [-1.624, 4.606, 8.485], [0.026, 3.674, 9.022], [0.046, 3.674, 5.826], [3.182, 1.852, 1.196], [3.278, 1.903, 3.089], [4.773, 0.938, 3.834], [4.775, 0.946, 0.617], [3.21, 1.832, 6.537], [3.199, 1.834, 8.487], [4.774, 0.91, 9.056], [4.773, 0.88, 5.82], [1.592, 4.586, 1.274], [1.556, 4.57, 3.256], [3.173, 3.654, 3.91], [3.072, 3.595, 0.536], [1.59, 4.594, 6.463], [1.625, 4.629, 8.367], [3.156, 3.672, 9.014], [3.145, 3.673, 5.879], [-0.006, 1.848, 11.574], [-0.09, 1.94, 13.477], [1.596, 0.965, 14.259], [1.584, 1.059, 10.934], [-1.603, 4.58, 11.617], [-1.559, 4.471, 13.727], [0.006, 3.655, 14.25], [0.101, 3.591, 10.941], [3.182, 1.852, 11.543], [3.278, 1.903, 13.437], [4.773, 0.938, 14.182], [4.775, 0.946, 10.964], [1.592, 4.586, 11.621], [1.556, 4.57, 13.604], [3.173, 3.654, 14.258], [3.072, 3.595, 10.883], [-0.0, 1.834, 16.827], [-0.0, 1.836, 18.982], [1.603, 0.891, 19.458], [1.574, 0.777, 15.987], [0.0, 1.843, 21.91], [-0.0, 1.852, 23.826], [1.583, 0.904, 24.397], [1.594, 0.895, 21.368], [-1.572, 4.61, 16.719], [-1.461, 4.681, 18.652], [-0.0, 3.717, 19.387], [0.0, 3.8, 16.079], [-1.576, 4.587, 21.979], [-1.58, 4.581, 23.853], [0.0, 3.685, 24.443], [0.0, 3.694, 21.312], [3.182, 1.816, 16.772], [3.182, 1.692, 18.904], [4.761, 0.891, 19.458], [4.79, 0.777, 15.987], [3.182, 1.82, 21.973], [3.182, 1.837, 23.875], [4.781, 0.904, 24.397], [4.77, 0.895, 21.368], [1.572, 4.61, 16.719], [1.461, 4.681, 18.652], [3.182, 3.719, 19.398], [3.182, 3.816, 16.11], [1.576, 4.587, 21.979], [1.58, 4.581, 23.853], [3.182, 3.694, 24.436], [3.182, 3.674, 21.525], [-0.0, 1.834, 27.088], [-0.0, 1.836, 29.243], [1.603, 0.891, 29.719], [1.574, 0.777, 26.248], [-1.572, 4.61, 26.98], [-1.461, 4.681, 28.913], [-0.0, 3.717, 29.648], [0.0, 3.8, 26.339], [3.182, 1.816, 27.033], [3.182, 1.692, 29.165], [4.761, 0.891, 29.719], [4.79, 0.777, 26.248], [1.572, 4.61, 26.98], [1.461, 4.681, 28.913], [3.182, 3.719, 29.659], [3.182, 3.816, 26.371]]}, "superlattice_after_relaxing": {"cell_A": [[6.364, 0.0, 0.0], [-3.182, 5.511, 0.0], [0.0, 0.0, 30.912]], "symbols": ["Al", "N", "In", "N", "Ga", "N", "Al", "N", "In", "N", "Al", "N", "Ga", "N", "Ga", "N", "Al", "N", "Ga", "N", "Ga", "N", "Al", "N", "Ga", "N", "Ga", "N", "Al", "N", "Al", "N", "Al", "N", "In", "N", "In", "N", "Al", "N", "Al", "N", "Ga", "N", "Ga", "N", "Ga", "N", "In", "N", "Al", "N", "Al", "N", "Al", "N", "Al", "N", "Al", "N", "Al", "N", "Al", "N", "In", "N", "Al", "N", "Al", "N", "Al", "N", "Al", "N", "In", "N", "Al", "N", "Al", "N", "In", "N", "Al", "N", "Al", "N", "Al", "N", "In", "N", "Al", "N", "Al", "N", "In", "N"], "positions_A": [[-0.004, 1.863, 1.217], [-0.101, 1.958, 3.13], [1.569, 0.972, 3.929], [1.591, 1.044, 0.64], [-0.023, 1.831, 6.526], [-0.02, 1.798, 8.455], [1.588, 0.944, 9.011], [1.594, 0.918, 6.029], [-1.554, 4.58, 1.349], [-1.56, 4.472, 3.443], [-0.001, 3.653, 3.944], [0.105, 3.609, 0.529], [-1.589, 4.563, 6.503], [-1.627, 4.611, 8.47], [0.025, 3.679, 8.988], [0.045, 3.668, 5.85], [3.187, 1.829, 1.268], [3.273, 1.881, 3.147], [4.775, 0.939, 3.861], [4.774, 0.937, 0.657], [3.209, 1.83, 6.531], [3.197, 1.835, 8.472], [4.77, 0.914, 9.034], [4.777, 0.88, 5.833], [1.564, 4.593, 1.336], [1.534, 4.572, 3.304], [3.161, 3.647, 3.918], [3.08, 3.601, 0.775], [1.591, 4.594, 6.46], [1.624, 4.635, 8.353], [3.153, 3.674, 8.981], [3.14, 3.671, 5.885], [-0.008, 1.861, 11.523], [-0.095, 1.967, 13.416], [1.585, 0.969, 14.157], [1.584, 1.071, 10.904], [-1.607, 4.584, 11.546], [-1.566, 4.478, 13.641], [-0.001, 3.685, 14.172], [0.1, 3.599, 10.895], [3.179, 1.867, 11.504], [3.274, 1.934, 13.397], [4.775, 0.938, 14.074], [4.77, 0.955, 10.935], [1.591, 4.588, 11.563], [1.555, 4.573, 13.525], [3.171, 3.694, 14.209], [3.067, 3.599, 10.838], [-0.038, 1.858, 16.901], [-0.002, 1.827, 19.04], [1.607, 0.873, 19.486], [1.577, 0.794, 16.231], [0.008, 1.832, 21.925], [0.006, 1.845, 23.825], [1.588, 0.894, 24.385], [1.596, 0.881, 21.386], [-1.558, 4.59, 16.791], [-1.452, 4.649, 18.709], [0.006, 3.704, 19.438], [0.009, 3.798, 16.082], [-1.572, 4.575, 21.99], [-1.576, 4.572, 23.849], [0.002, 3.679, 24.435], [0.01, 3.684, 21.341], [3.221, 1.825, 16.871], [3.192, 1.686, 18.981], [4.766, 0.881, 19.511], [4.787, 0.778, 15.998], [3.184, 1.809, 21.98], [3.184, 1.83, 23.868], [4.783, 0.896, 24.377], [4.778, 0.88, 21.401], [1.565, 4.613, 16.752], [1.454, 4.681, 18.679], [3.173, 3.719, 19.434], [3.18, 3.814, 16.198], [1.583, 4.573, 22.0], [1.584, 4.57, 23.856], [3.188, 3.687, 24.428], [3.185, 3.665, 21.545], [-0.0, 1.824, 27.036], [-0.006, 1.831, 29.167], [1.6, 0.918, 29.66], [1.58, 0.768, 26.223], [-1.57, 4.608, 26.959], [-1.462, 4.688, 28.889], [0.018, 3.709, 29.563], [-0.001, 3.798, 26.318], [3.187, 1.811, 26.991], [3.187, 1.693, 29.106], [4.763, 0.894, 29.66], [4.79, 0.771, 26.212], [1.575, 4.61, 26.938], [1.462, 4.692, 28.848], [3.167, 3.719, 29.592], [3.187, 3.814, 26.348]]}, "run_times": ["r²SCAN+rVV10 relaxation of the 32-atom cell in our DFT code (32 atoms): 11 s on 16 vCPUs (AMD EPYC).", "HSE06 levels of the 32-atom cell in our DFT code (32 atoms): 21 s on 16 vCPUs (AMD EPYC).", "r²SCAN+rVV10 relaxation of a random cell of 256 atoms in our DFT code, 12 runs (256 atoms): 112 to 418 s each on 32 vCPUs (AMD EPYC, Intel Xeon).", "HSE06 levels of a random cell of 256 atoms in our DFT code, 12 runs (256 atoms): 11 to 21 s each on one H200."]}